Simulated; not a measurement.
{"formula": "GeO", "space_group": "Pca2_1", "property": "spontaneous polarisation and its reversal", "method": {"name": "r²SCAN+rVV10, by the Berry phase along a path from a relaxed non-polar structure, at 0 K", "program": "The DFT code, with our own scripts for that structure, the path, the branch and the barrier", "known_error": "In our tests on 22 ferroelectric phases, the polarisation at 0 K was typically 28% from the one measured at finite temperature and usually too high, by half or more in all five with barriers under 5 meV per atom. At worst it was 6.6 times the measured one in SrBi₂Ta₂O₉ and 3.5 times in Sn₂P₂S₆, or 1.9 and 2.3 times other published values, which we took up only after seeing those misses. No measurement tests the barrier or the field."}, "notes": ["The polarisation is the change from the reference, a non-polar structure halfway to the reversed crystal, on the one branch that the Berry phase follows over 7 points of a path from there to the crystal, which are interpolated and not relaxed. It is the charge that this route carries, and one that moves other atoms, or turns whole molecules, can give another size or the opposite sign.", "The reference was relaxed with its symmetry held, and is given with its own axes, origin and order of sites.", "The shifts of the crystal's sites run from the reference to the crystal, and are measured from the mean of the O atoms.", "The reference is the top of the path. Another route could be easier.", "The ideal field comes from the path's steepest slope of the energy against the polarisation, with the whole crystal turning over at once. Real crystals switch at far lower fields, by moving the walls between domains, if they don't break down first.", "Of three far references that were found, DFT was given only the two that a learned potential, PET-OMat, chose after relaxing each itself. No value here is the potential's.", "The remaining notes are on the crystal's structure and ground state.", "The gap in r²SCAN+rVV10 is typically 20 to 30% too narrow, by our tests."], "caution": "Some of these results are doubtful; see the notes after them.", "structure": {"cell": {"a": 5.054, "b": 5.268, "c": 4.739}, "sites": [["Ge", "4a", 0.0372, 0.22, 0], ["O", "4a", 0.1232, 0.0951, 0.369]], "relaxed_in": "r²SCAN+rVV10", "starting_structure": "a guess, made by putting other elements into another crystal's structure, and relaxing or resizing it with learned potentials"}, "values": {"spontaneous_polarisation_μC_per_cm2": 80.9, "switching_barrier_upper_bound_meV_per_atom": 108, "polar_well_depth_upper_bound_meV_per_atom": 108, "ideal_switching_field_upper_bound_MV_per_cm": 21.9, "its_components_along_the_axes_μC_per_cm2": {"c": 80.9}, "quanta_between_branches_μC_per_cm2": {"c": 60.2}, "shifts_along_the_polarisation_Å": {"Ge": 0.62, "O": 0.0}, "reference_band_gap_eV": 2.5, "reference_energy_above_the_crystal_meV_per_atom": 108, "reference_structure": {"space_group": "Pbcm", "cell": {"a": 5.423, "b": 5.008, "c": 4.371}, "sites": [["Ge", "4d", 0.2164, 0.0269, 0.25], ["O", "4d", 0.1161, 0.3957, 0.25]]}}, "ground_state": {"method": "r²SCAN+rVV10", "program": "dft", "energy_above_hull_meV_per_atom": 170, "magnetic_order": "none"}, "notes_on_the_results": {"notes": ["The path has a gap at every point that was calculated.", "Another reference, in space group Pcca, lies 118 meV per atom above the crystal. Its unrelaxed path's barrier is 118 meV per atom. By that route the polarisation would be 39.5 μC/cm² along −c, since other atoms end in other places, and so more or less charge is carried across the crystal.", "Another reference, in space group P2/c, lies 142 meV per atom above the crystal. Its unrelaxed path's barrier is 186 meV per atom. By that route the polarisation would be 39.5 μC/cm² along −c, since other atoms end in other places, and so more or less charge is carried across the crystal.", "The search went on to far references, which take a large shear, or a shift of over 1.2 Å for some atom or 0.56 Å as a root mean square. Their paths' values are printed only for comparison, since a real crystal may well not switch by so long a route.", "A far one, in space group Cmcm, lies 443 meV per atom above the crystal. Its unrelaxed path's barrier is 443 meV per atom, and it carries 80.9 μC/cm².", "A far one, in space group Fm-3m, lies 715 meV per atom above the crystal. It gives no polarisation, since it has no gap, or one under 0.15 eV, in r²SCAN+rVV10 (whose gaps are usually too narrow)."]}, "run_times": {"this_property": ["r²SCAN+rVV10 relaxation, 10 runs (8 atoms): from 6 s (72 k-points, 2 steps) to 16 s (90 k-points, 11 steps) on 4 vCPUs (AMD EPYC), summing to 1.8 min.", "r²SCAN+rVV10 relaxation, 5 runs (8 atoms): from 5 s (300 k-points, 2 steps) to 10 s (300 k-points, 6 steps) on 16 vCPUs (AMD EPYC), summing to 37 s.", "r²SCAN+rVV10 single point with band energies, 12 runs: from 4 s (2 atoms, 9×9×9 k-mesh, bands at 27 k-points) to 9 s (2 atoms, 9×9×9 k-mesh, bands at 2,000 k-points) on 4 vCPUs (AMD EPYC), summing to 71 s.", "r²SCAN+rVV10 single point with band energies, 2 runs (8 atoms, 200 k-points): 6 s (bands at 288 k-points) and 7 s (bands at 205 k-points) on 16 vCPUs (AMD EPYC).", "r²SCAN+rVV10 single point with Berry-phase polarisation, 24 runs (8 atoms): from 24 s (392 k-points) to 59 s (648 k-points) on 4 vCPUs (AMD EPYC), summing to 16 min.", "r²SCAN+rVV10 single point with Berry-phase polarisation, 6 runs (8 atoms, 9×9×9 k-mesh): 19 to 30 s each on 16 vCPUs (AMD EPYC), summing to 2.6 min.", "The learned potential PET-OMat, screening of polarisation-switching paths (8 atoms, 3 paths): 15 s on 4 vCPUs (AMD EPYC).", "r²SCAN+rVV10 single point, 2 runs: 5 s (4 atoms, 600 k-points) and 5 s (2 atoms, 11×11×11 k-mesh) on 4 vCPUs (AMD EPYC).", "Together these used 2.2 vCPU-hours."]}}